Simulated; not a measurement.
{"material": "amorphous SiO₂/largely crystalline HfO₂ with an oxide layer of 75% Ti and 25% Ce", "family": "dipole layers between amorphous silica and largely crystalline hafnia", "design": {"dopant": "Ti", "codopant": "Ce", "share": 25}, "added_cations_1e14_per_cm2": {"Ce": 1.81, "Ti": 5.44}, "method": "Learned potentials made this structure. NEP89 quenched the two films, and PET-MAD relaxed them, and then, with every mass set to 25 u, melted the middle of the stack at 5000 K, held it at 3200 K for 4.5 ps, cooled it to 1400 K in 9 ps and then to 100 K, and relaxed it. r²SCAN at 500 eV (PAW, Γ point, dipole correction) then relaxed it for up to 12 steps, towards 0.12 eV/Å. Atoms tagged 0 stayed where the potentials put them, and those tagged 2 moved as one body. The undoped stacks' and crystalline oxides' values were calculated beforehand in the DFT code, with the same PAW files. A threshold shift is the vacuum step of a blank, which is the same stack with a layer of HfO₂, less this stack's.", "check_against_measurements": "This method missed its check: for six elements, differences between mean shifts were 0.32 V off, where 0.25 was allowed and predicting no change gives 0.44. That supports a large change's direction, and not its size. The other quantities are unchecked. No measured shift was compared for Ce. Measured with Ti alone, in other stacks: about +0.25 V for 1 nm of its oxide (Maeng et al., Applied Physics Letters 96, 082905, 2010).", "limits": "There is no silicon channel, gate metal or fixed charge, and the layer was put at the interface by hand. The potentials have no explicit long-range electrostatics. PET-MAD's energies favour large dipoles more than r²SCAN's do, so it probably exaggerates differences between layers. The slab's free faces can set its gap. The melt's height is fixed by an assumed volume for each oxide, which the added thickness mostly repeats.", "note": "This is one small glass. Its step scatters from glass to glass by 0.6 to 1.2 V, depending on the layer, so only the mean of many is a prediction. A state's shares are as the DFT code divides it among the atoms, and another division would give other shares.", "zero_of_the_shifts": "The blank only adds HfO₂ to HfO₂, which should shift nothing, yet its vacuum step lies 0.26 ± 0.05 V from that of the stack with no layer, for an unknown cause. So the zero of these shifts is unsure by about that much, and those from the blank were mostly more negative than the measured ones.", "threshold_shift_of_all_cells_V": {"mean": -0.278, "standard_error": 0.061, "cells": 122, "mean_from_the_stack_with_no_layer": -0.015}, "r2SCAN": {"vacuum_step_hafnia_less_silica_eV": -0.65, "slab_gap_eV": 0.571, "highest_filled_state_shares": {"O": 0.96, "Si": 0.0, "Hf": 0.04, "Ti": 0.0, "Ce": 0.0}, "lowest_empty_state_shares": {"O": 0.04, "Si": 0.0, "Hf": 0.0, "Ti": 0.0, "Ce": 0.96}, "threshold_shift_V": -0.266, "largest_force_left_eV_per_angstrom": 0.106, "dopants": {"Ce": {"effective_coordination_number": 5.77, "oxygen_bond_angstrom": 2.301, "share_of_its_oxygens_on_Si": 0.29, "share_of_its_oxygens_on_Hf": 0.79}, "Ti": {"effective_coordination_number": 4.81, "oxygen_bond_angstrom": 1.902, "share_of_its_oxygens_on_Si": 0.44, "share_of_its_oxygens_on_Hf": 0.67}}, "Si_O_Si_bridges": 40, "oxygens_on_one_Si": 16, "O_O_bonds": 0}, "structure_from_the_learned_potentials": {"cell_angstrom": [10.5, 10.5, 30.0], "elements": "O O O O O O O O O O Si O O Si O Si O Si Si Si O O Si O Si Si O O O O O O O O O Si Si Si Si O O O O Si Si Si Si O O O O O O Si O Si Si Si O Si Si O O O Si O O O O O O O O O Hf O O Hf O O O O Hf Hf O Hf Hf O O O O O O O Hf Hf Hf O O O Hf O O O O Hf O O O O O Hf Hf O O O O Hf O O O Hf Hf O O Hf Hf O O O Hf O Hf O O Hf Hf O Hf O Hf O O O O Ti O O Ti O O O Ti Ti O O Ce O O O O O O O Ti O Ti Ce", "tags": "111111010110011001101100110001111110100000001100101011010100010101000000212212122222111121121111122112211112221212222211212122112222211111212211111111111111111111111111", "positions_angstrom": [[2.806, 5.228, 13.135], [5.169, 4.462, 12.167], [0.683, 0.149, 10.911], [3.055, 0.609, 12.069], [9.199, 5.576, 18.208], [1.687, 6.869, 15.028], [4.453, 9.65, 7.164], [10.441, 4.635, 10.963], [8.537, 1.467, 6.715], [8.714, 6.855, 11.117], [3.767, 5.218, 11.816], [7.376, 3.233, 5.402], [0.946, 4.693, 7.404], [6.229, 4.55, 13.409], [5.575, 0.467, 11.138], [6.876, 3.673, 9.326], [5.668, 2.308, 6.927], [4.62, 0.45, 12.499], [1.321, 3.752, 10.725], [7.638, 4.477, 6.443], [7.701, 4.558, 10.422], [7.001, 2.1, 9.738], [7.037, 1.801, 6.188], [3.736, 7.984, 9.223], [10.236, 6.275, 17.123], [10.008, 10.136, 9.941], [4.227, 7.091, 6.816], [0.634, 2.072, 6.996], [2.06, 8.692, 7.298], [0.642, 0.693, 13.362], [4.11, 6.856, 14.713], [4.328, 6.613, 11.228], [4.974, 9.481, 13.127], [0.165, 4.842, 16.402], [1.686, 1.727, 15.581], [10.15, 5.696, 7.428], [1.037, 0.381, 14.871], [1.544, 3.213, 7.734], [5.978, 0.838, 9.575], [6.539, 0.26, 5.811], [0.088, 8.867, 9.13], [5.784, 6.479, 8.793], [7.687, 3.846, 7.941], [4.573, 2.698, 8.053], [7.85, 8.247, 11.235], [5.058, 7.333, 9.987], [0.469, 8.68, 7.548], [9.09, 5.178, 6.303], [6.349, 8.163, 10.564], [5.279, 3.87, 8.968], [8.662, 9.542, 10.642], [10.352, 9.984, 6.772], [2.716, 4.602, 10.753], [1.478, 1.003, 12.02], [9.738, 0.863, 8.902], [2.869, 5.811, 14.62], [5.798, 6.813, 7.186], [9.098, 5.432, 10.421], [4.536, 1.378, 9.009], [9.944, 0.983, 7.302], [3.575, 8.362, 7.634], [10.264, 10.346, 15.697], [6.461, 5.6, 6.357], [7.21, 3.258, 13.418], [6.073, 9.755, 7.027], [3.101, 2.294, 17.681], [9.519, 5.755, 8.921], [6.605, 8.215, 6.875], [3.15, 3.108, 7.393], [6.627, 10.364, 8.443], [1.504, 2.949, 9.321], [10.481, 7.232, 7.031], [4.647, 1.336, 22.78], [4.376, 10.356, 18.705], [1.145, 8.057, 24.17], [1.142, 9.311, 22.587], [9.294, 7.162, 16.123], [6.394, 5.473, 23.069], [7.013, 5.961, 13.714], [1.147, 6.586, 22.782], [6.393, 4.098, 24.54], [8.141, 9.313, 22.587], [9.894, 5.474, 23.07], [4.646, 2.806, 24.171], [2.382, 8.279, 19.73], [3.261, 1.392, 19.54], [8.242, 5.498, 20.051], [5.213, 2.411, 19.693], [8.144, 6.589, 22.78], [10.37, 2.562, 17.651], [4.853, 7.569, 19.294], [1.148, 4.06, 22.59], [9.848, 9.473, 18.463], [6.3, 10.048, 20.806], [6.472, 2.258, 14.978], [1.14, 4.145, 20.523], [1.579, 3.4, 16.888], [2.896, 1.658, 24.597], [2.894, 4.099, 24.548], [10.018, 5.364, 20.92], [4.619, 4.224, 20.438], [9.89, 1.66, 24.597], [2.896, 6.91, 24.598], [4.36, 4.965, 18.518], [5.701, 3.374, 16.935], [2.836, 6.462, 18.87], [10.441, 2.658, 20.406], [6.394, 9.35, 24.545], [8.145, 1.341, 22.771], [4.645, 6.588, 22.778], [1.457, 0.459, 18.981], [9.892, 0.223, 23.07], [6.593, 2.038, 18.268], [6.393, 6.907, 24.597], [9.894, 6.909, 24.596], [4.651, 9.312, 22.585], [4.642, 4.061, 22.589], [2.894, 0.224, 23.07], [2.868, 2.996, 20.638], [8.151, 4.701, 15.803], [1.144, 1.336, 22.787], [4.483, 9.199, 20.422], [4.646, 8.057, 24.169], [6.218, 6.2, 16.749], [2.895, 9.35, 24.539], [8.145, 2.807, 24.166], [5.536, 8.026, 17.388], [5.828, 0.939, 16.681], [8.145, 4.065, 22.584], [6.399, 1.656, 24.594], [8.144, 8.058, 24.171], [9.893, 4.101, 24.541], [6.397, 0.221, 23.069], [2.966, 5.534, 20.814], [8.138, 7.42, 20.106], [8.078, 9.371, 20.158], [10.082, 1.127, 19.31], [6.359, 5.172, 20.851], [1.144, 2.809, 24.174], [3.134, 0.09, 21.01], [2.895, 5.471, 23.074], [9.89, 9.351, 24.542], [7.101, 8.996, 18.182], [9.64, 10.486, 20.891], [8.014, 2.214, 16.486], [8.923, 3.741, 17.198], [7.012, 8.298, 15.576], [4.616, 9.144, 15.95], [2.912, 8.168, 15.581], [2.217, 9.285, 17.08], [2.332, 9.85, 14.752], [7.306, 0.301, 14.571], [4.847, 4.88, 16.627], [7.661, 6.358, 15.417], [1.688, 4.65, 18.608], [3.606, 7.053, 17.119], [3.732, 0.588, 16.33], [0.897, 7.111, 17.927], [2.967, 4.639, 15.809], [1.337, 2.603, 11.845], [7.813, 3.645, 18.748], [8.081, 0.794, 18.83], [7.677, 8.57, 12.812], [4.918, 1.438, 13.812], [6.547, 9.259, 14.016], [5.359, 4.223, 14.768], [1.218, 9.072, 18.527], [8.424, 9.954, 16.637]]}, "structure_after_r2SCAN": {"cell_angstrom": [10.5, 10.5, 30.0], "elements": "O O O O O O O O O O Si O O Si O Si O Si Si Si O O Si O Si Si O O O O O O O O O Si Si Si Si O O O O Si Si Si Si O O O O O O Si O Si Si Si O Si Si O O O Si O O O O O O O O O Hf O O Hf O O O O Hf Hf O Hf Hf O O O O O O O Hf Hf Hf O O O Hf O O O O Hf O O O O O Hf Hf O O O O Hf O O O Hf Hf O O Hf Hf O O O Hf O Hf O O Hf Hf O Hf O Hf O O O O Ti O O Ti O O O Ti Ti O O Ce O O O O O O O Ti O Ti Ce", "tags": "111111010110011001101100110001111110100000001100101011010100010101000000212212122222111121121111122112211112221212222211212122112222211111212211111111111111111111111111", "positions_angstrom": [[2.87, 4.948, 13.077], [5.21, 4.298, 12.071], [0.706, 0.143, 10.867], [3.063, 0.559, 12.059], [9.242, 5.201, 18.139], [1.712, 6.535, 14.968], [4.453, 9.65, 7.164], [10.45, 4.614, 10.971], [8.537, 1.467, 6.715], [8.732, 6.841, 11.092], [3.818, 5.096, 11.753], [7.376, 3.233, 5.402], [0.946, 4.693, 7.404], [6.27, 4.289, 13.317], [5.582, 0.43, 11.132], [6.876, 3.673, 9.326], [5.668, 2.308, 6.927], [4.62, 0.321, 12.476], [1.326, 3.73, 10.727], [7.638, 4.477, 6.443], [7.716, 4.54, 10.426], [6.994, 2.1, 9.74], [7.037, 1.801, 6.188], [3.736, 7.984, 9.223], [10.267, 5.91, 17.052], [10.001, 10.13, 9.938], [4.227, 7.091, 6.816], [0.634, 2.072, 6.996], [2.06, 8.692, 7.298], [0.652, 0.571, 13.32], [4.133, 6.563, 14.637], [4.374, 6.522, 11.22], [4.933, 9.317, 13.029], [0.188, 4.478, 16.32], [1.737, 1.375, 15.534], [10.15, 5.696, 7.428], [1.056, 0.08, 14.78], [1.544, 3.213, 7.734], [5.978, 0.838, 9.575], [6.539, 0.26, 5.811], [0.088, 8.867, 9.13], [5.784, 6.479, 8.793], [7.687, 3.846, 7.941], [4.573, 2.698, 8.053], [7.849, 8.214, 11.218], [5.053, 7.314, 9.989], [0.469, 8.68, 7.548], [9.09, 5.178, 6.303], [6.348, 8.153, 10.548], [5.279, 3.87, 8.968], [8.671, 9.529, 10.674], [10.352, 9.984, 6.772], [2.722, 4.584, 10.686], [1.491, 0.965, 11.997], [9.738, 0.863, 8.902], [2.912, 5.495, 14.572], [5.798, 6.813, 7.186], [9.112, 5.412, 10.418], [4.536, 1.378, 9.009], [9.944, 0.983, 7.302], [3.575, 8.362, 7.634], [10.284, 10.001, 15.584], [6.461, 5.6, 6.357], [7.209, 2.966, 13.319], [6.073, 9.755, 7.027], [3.132, 1.881, 17.603], [9.519, 5.755, 8.921], [6.605, 8.215, 6.875], [3.15, 3.108, 7.393], [6.627, 10.364, 8.443], [1.504, 2.949, 9.321], [10.481, 7.232, 7.031], [4.706, 0.885, 22.69], [4.436, 9.877, 18.596], [1.204, 7.606, 24.08], [1.201, 8.86, 22.497], [9.31, 6.812, 16.073], [6.453, 5.022, 22.979], [7.095, 5.676, 13.635], [1.206, 6.135, 22.692], [6.452, 3.647, 24.45], [8.2, 8.862, 22.497], [9.954, 5.024, 22.98], [4.706, 2.355, 24.081], [2.422, 7.873, 19.626], [3.346, 0.95, 19.452], [8.294, 5.083, 19.997], [5.27, 1.998, 19.592], [8.203, 6.138, 22.69], [10.419, 2.197, 17.571], [4.901, 7.138, 19.213], [1.207, 3.609, 22.5], [9.904, 9.066, 18.339], [6.356, 9.631, 20.713], [6.549, 2.015, 14.94], [1.192, 3.722, 20.449], [1.621, 3.043, 16.832], [2.956, 1.207, 24.507], [2.953, 3.648, 24.458], [10.083, 4.95, 20.828], [4.667, 3.8, 20.363], [9.949, 1.208, 24.507], [2.956, 6.459, 24.508], [4.405, 4.562, 18.414], [5.71, 2.957, 16.809], [2.884, 6.061, 18.786], [10.467, 2.26, 20.316], [6.453, 8.899, 24.455], [8.204, 0.89, 22.681], [4.704, 6.137, 22.688], [1.509, 0.058, 18.913], [9.951, -0.228, 22.98], [6.672, 1.656, 18.196], [6.452, 6.456, 24.506], [9.954, 6.458, 24.506], [4.71, 8.861, 22.495], [4.701, 3.61, 22.499], [2.953, -0.227, 22.98], [2.914, 2.561, 20.514], [8.132, 4.345, 15.742], [1.203, 0.885, 22.697], [4.548, 8.754, 20.355], [4.705, 7.606, 24.079], [6.231, 5.872, 16.701], [2.954, 8.899, 24.448], [8.204, 2.356, 24.076], [5.529, 7.709, 17.32], [5.887, 0.539, 16.659], [8.204, 3.614, 22.494], [6.458, 1.205, 24.504], [8.203, 7.607, 24.081], [9.952, 3.65, 24.451], [6.456, -0.23, 22.979], [3.025, 5.113, 20.72], [8.184, 7.001, 20.036], [8.137, 8.948, 20.097], [10.137, 0.73, 19.232], [6.404, 4.744, 20.76], [1.204, 2.358, 24.084], [3.208, -0.347, 20.913], [2.955, 5.02, 22.984], [9.949, 8.9, 24.452], [7.167, 8.584, 18.113], [9.706, 10.063, 20.787], [8.064, 1.859, 16.426], [8.978, 3.39, 17.124], [7.035, 7.975, 15.532], [4.65, 8.812, 15.789], [2.907, 7.862, 15.491], [2.276, 8.966, 16.98], [2.314, 9.515, 14.624], [7.271, -0.006, 14.562], [4.893, 4.524, 16.561], [7.677, 6.025, 15.362], [1.728, 4.258, 18.525], [3.638, 6.737, 17.042], [3.812, 0.268, 16.206], [0.95, 6.73, 17.822], [3.01, 4.31, 15.748], [1.36, 2.571, 11.847], [7.862, 3.272, 18.666], [8.148, 0.382, 18.722], [7.63, 8.421, 12.808], [4.911, 1.218, 13.865], [6.445, 8.999, 14.014], [5.416, 3.985, 14.69], [1.276, 8.693, 18.438], [8.466, 9.527, 16.571]]}, "run_times": ["melt and quench of 2 cells with the learned potential PET-MAD, 64 runs (168 atoms): 2,931 to 5,860 s each on 4 vCPUs (AMD EPYC).", "r²SCAN relaxation, 128 runs (168 atoms): 215 to 11,271 s each on 16 vCPUs (AMD EPYC, Intel Xeon).", "HSE06 single point, 4 runs (168 atoms): 455 to 694 s each on 16 vCPUs (AMD EPYC)."]}